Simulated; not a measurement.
{"formula": "Cs2PdH4", "space_group": "P4_2/mnm", "property": "Seebeck coefficient against doping and temperature", "of": {"carriers": "holes"}, "method": {"name": "Boltzmann equation at a constant relaxation time, on HSE06's bands with spin–orbit coupling", "program": "The DFT code and BoltzTraP2 26.3.1", "known_error": "In our only tests with gaps over 1 eV in r²SCAN, on three oxides and TiCoSb, whose gaps reach 2.2 eV, it fell short of all 14 measured coefficients, typically by a third. Our tests had bands that were fitted to HSE06's levels at fewer k-points. Our checks add no k-points between the lines that a note describes, so a value can occasionally be off by several times what they show, above all where many bands cross near an edge, as in a supercell."}, "notes": ["Each mass is that of one parabolic band with as many holes and the same conductivity or Seebeck coefficient.", "The values without an axis are for grains of all orientations side by side.", "While one sign of carrier conducts, the coefficient depends on how the relaxation time changes with energy, and not on its length. The second set of values has scattering in proportion to the density of states, which in doped crystals missed measurements by more, nearly always falling short, and sometimes had the wrong sign.", "Doping only moves the Fermi level in the static crystal's bands, which is crude at 10²¹ per cm³. Phonon drag and polarons are left out, and whether the crystal can be so doped or so heated isn't calculated.", "The remaining notes are on the crystal's structure and ground state.", "The gap in r²SCAN+rVV10 is typically 20 to 30% too narrow, by our tests."], "caution": "Some of these results are doubtful; see the notes after them.", "values": {"net_doping_per_cm3": [1e+18, 1e+19, 1e+20, 1e+21], "seebeck_coefficient_microvolt_per_K": {"300 K": [809, 610, 412, 214], "600 K": [858, 660, 461, 262], "900 K": [882, 683, 485, 285]}, "seebeck_coefficient_with_scattering_by_density_of_states_microvolt_per_K": {"300 K": [806, 607, 410, 227], "600 K": [907, 709, 511, 315], "900 K": [928, 730, 531, 332]}, "seebeck_coefficient_by_axis_microvolt_per_K": {"a": {"300 K": [833, 634, 436, 235], "600 K": [879, 681, 482, 283], "900 K": [902, 703, 505, 305]}, "c": {"300 K": [780, 582, 383, 187], "600 K": [820, 622, 423, 222], "900 K": [833, 634, 436, 234]}}, "conductivity_over_relaxation_time_1e18_per_ohm_m_s": {"300 K": [0.0026, 0.026, 0.26, 2.5], "600 K": [0.0022, 0.022, 0.22, 2.2], "900 K": [0.0021, 0.021, 0.21, 2.1]}, "conductivity_over_relaxation_time_by_axis_1e18_per_ohm_m_s": {"a": {"300 K": [0.0021, 0.021, 0.21, 2.2], "600 K": [0.0022, 0.022, 0.22, 2.2], "900 K": [0.0022, 0.022, 0.22, 2.2]}, "c": {"300 K": [0.0037, 0.037, 0.36, 3.3], "600 K": [0.0024, 0.024, 0.24, 2.2], "900 K": [0.0018, 0.018, 0.18, 1.7]}}, "fermi_level_below_the_valence_band_top_eV": {"300 K": [-0.19, -0.13, -0.07, 0.0], "600 K": [-0.42, -0.3, -0.18, -0.05], "900 K": [-0.66, -0.48, -0.3, -0.11]}, "conductivity_mass_in_electron_masses": {"300 K": [11, 11, 11, 11], "600 K": [13, 13, 13, 13], "900 K": [13, 13, 13, 14]}, "seebeck_mass_in_electron_masses": {"300 K": [11, 11, 11, 11], "600 K": [8.4, 8.4, 8.4, 8.1], "900 K": [6.7, 6.7, 6.7, 6.5]}, "highest_power_factor_over_relaxation_time_1e10_W_per_m_K2_s": {"300 K": 12, "600 K": 15, "900 K": 17}, "doping_at_that_power_factor_per_cm3": {"300 K": 1e+21, "600 K": 1e+21, "900 K": 1e+21}, "seebeck_coefficient_at_that_power_factor_microvolt_per_K": {"300 K": 214, "600 K": 262, "900 K": 285}, "gap_of_these_bands_eV": 4.19}, "structure": {"cell": {"a": 6.137, "c": 8.741}, "sites": [["Cs", "4d", 0, 0.5, 0.25], ["Pd", "2a", 0, 0, 0], ["H", "4e", 0, 0, 0.1885], ["H", "4f", 0.19, 0.19, 0]], "relaxed_in": "r²SCAN+rVV10", "starting_structure": "a calculated one from the Materials Project"}, "ground_state": {"method": "r²SCAN+rVV10", "program": "dft", "energy_above_hull_meV_per_atom": 0, "magnetic_order": "none"}, "notes_on_the_results": {"notes": ["The holes are so heavy that they may hop rather than move in bands, which the calculation assumes.", "HSE06's levels were calculated at every k-point. A rough fit to them, from r²SCAN's bands, served only to choose the first of those k-points.", "The bands have a gap of 4.19 eV, against a gap of 3.18 eV in r²SCAN with spin–orbit coupling.", "Within 0.3 eV of their top, the valence bands have maxima at Γ (one valley), at A (one valley, 0.03 eV lower) and at M (one valley, shared by 2 bands, 0.10 eV lower). Valleys with a barrier of under 15 meV between them count as one. Where two bands cross, the interpolation can make the crossing look like a valley.", "The sums count the calculated bands' states within 1.2 eV of the band edges, with BoltzTraP2's limit on the Fermi function's argument (fd._FD_XMAX) set to 60. For the second set, our script finds the mean squared velocity at each energy in bins of 0.005 meV, on up to eight randomly shifted k-meshes.", "BoltzTraP2 interpolated the bands from 292 k-points that symmetry leaves distinct, and misses further points near the edges by about 1 meV. The crystal's lattice planes lie up to 8.7 Å apart, so each k-point near a band edge was put on a line of 12 across the zone, at right angles to those planes. As a check, the sums were repeated with lines of half as many, and with a Fourier series that is smoother from one line to the next, each time with other random shifts. That changes the given tables of Seebeck coefficients and conductivities by 2% or less, with a coefficient's size taken as at least 86 μV/K and at most 500.", "The highest power factor is sought among the dopings of 10¹⁷ to 10²¹ per cm³ that give the coefficient the carriers' own sign, and leave the Fermi level within 0.5 eV of the gap. At 300, 600 and 900 K it is still rising at one of those limits."]}, "run_times": {"this_property": ["r²SCAN single point, 2 runs (14 atoms): 7 s (36 k-points) and 12 s (108 k-points) on 4 vCPUs (AMD EPYC).", "r²SCAN single point with band energies, 2 runs (14 atoms, 36 k-points): 9 s (bands at 10 k-points) and 15 s (bands at 42 k-points) on 4 vCPUs (AMD EPYC).", "r²SCAN+SOC single point with band energies, 6 runs (14 atoms, 36 k-points): from 6 s (bands at 6 k-points) to 24 s (bands at 68 k-points) on 16 vCPUs (AMD EPYC), summing to 69 s.", "Gaussian-process model of a hybrid's correction to the bands, 4 runs: 1 to 2 s each on 4 vCPUs (AMD EPYC), summing to 6 s.", "HSE06+SOC single point with band energies, 3 runs (14 atoms, 18 k-points, light settings): from 47 s (bands at 15 k-points) to 83 s (bands at 19 k-points) on 16 vCPUs (AMD EPYC), summing to 3.2 min.", "HSE06+SOC single point with band energies, 2 runs (14 atoms, 18 k-points, light settings): 15 min (bands at 133 k-points) and 58 min (bands at 181 k-points) on 16 vCPUs (Intel Xeon).", "BoltzTraP2, band interpolation and Boltzmann transport, 3 runs (14 atoms, 14 bands): from 16 s (213 irreducible k-points) to 20 s (292 irreducible k-points) on 4 vCPUs (AMD EPYC), summing to 54 s.", "BoltzTraP2, band interpolation and search for valleys (14 atoms, 14 bands, 106 irreducible k-points): 3 s on 4 vCPUs (AMD EPYC).", "Together these used 21 vCPU-hours."]}}